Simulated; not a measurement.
{"formula": "Rb2NaCrF6", "space_group": "Fm-3m", "property": "magnetic ordering temperature, exchange couplings and magnons", "method": {"name": "r²SCAN+U (U = 1 eV on Cr) fit to collinear orders' energies, with a classical Monte Carlo", "program": "The DFT code and UppASD 6.0.2", "known_error": "On oxides and fluorides with a U it was mostly too low, and came within a quarter of the measured ordering temperature for 7 of 9 in our first test but only 1 of 11 in a second, where it gave 0.1 to 2 times the measured one, and it was far too high for a ferromagnetic iodide."}, "notes": ["These values belong to the calculated collinear order, which may well not be the real one, and another order would have others.", "The couplings are from the energies of collinear orders, with the relaxed crystal held. 10 runs were made, in cells of up to 40 atoms. The k-meshes have 16 to 36 points.", "The model leaves out anisotropy, which can hold a collinear order against a small gain.", "The Curie–Weiss temperature is much rougher than an ordering temperature, and can have the wrong sign where couplings compete.", "A coupling's neighbours are the number of such pairs that an atom of its first site has, on average.", "With the same couplings, quantum spins S would have mean-field and Curie–Weiss temperatures (S + 1)/S times as large as these classical ones.", "With a U the couplings and magnons may still be too strong. Classical spins order too low, which can hide that in the temperature.", "The remaining notes are on the crystal's structure and ground state.", "In our tests on five chlorides and bromides, the gap in r²SCAN with a U was up to 1.5 eV too narrow. We have tested no fluoride, whose gap may be several eV too narrow.", "r²SCAN+U can choose the wrong magnetic order, or give one to a crystal that really has none."], "caution": "Some of these results are doubtful; see the notes after them.", "values": {"curie_temperature_K": null, "mean_field_temperature_K": null, "curie_weiss_temperature_K": -1.1, "model_keeps_the_order": false, "magnon_bandwidth_meV": null, "mean_spins_with_what_they_induce_μB": {"Cr": 3.0}, "chief_couplings": [{"pair": "Cr–Cr", "distance_Å": 5.94, "neighbours": 12, "J_meV": -0.02}]}, "structure": {"cell": {"a": 8.398}, "sites": [["Rb", "8c", 0.25, 0.25, 0.25], ["Na", "4a", 0, 0, 0], ["Cr", "4b", 0.5, 0.5, 0.5], ["F", "24e", 0.2712, 0, 0]], "relaxed_in": "r²SCAN+U (U = 1 eV on Cr)", "starting_structure": "a measured one from the Crystallography Open Database"}, "ground_state": {"method": "r²SCAN+U", "program": "dft", "energy_above_hull_meV_per_atom": 0, "magnetic_order": "ferromagnetic", "kind_of_order_is_decided_in_this_method": false}, "notes_on_the_results": {"notes": ["They are fitted to E = −Σ J e·e over pairs of unit vectors, so a positive J favours parallel spins. There are 2 couplings, out to 8.4 Å, which take in those of longer bonds. Of the couplings, 1 is too small to tell from none, and taken as none. The fit misses the energies by 0.00 meV per spin, where those energies span 0.19 meV per spin. One of the orders lies 0.18 meV per spin below the calculated order.", "All of one atom's couplings add up to: Cr −0.28 meV.", "Cooled in UppASD, the model ends in a spiral or canted state, 0.18 meV per spin below this order. In that state the Cr–Cr pairs at 5.94 Å that are parallel in this order have a mean cosine of −0.33.", "In a classical Monte Carlo (UppASD) the cooled state orders at 0.12 K, against 0.36 K in mean field. Since that state isn't the collinear order that was calculated, neither of its temperatures is given as a value. In one direction its order has next to no stiffness, since its layers or chains are hardly coupled or since couplings cancel, and a lone layer or chain of such spins never quite orders. So the Monte Carlo's figure is only an estimate: the temperature at which the order spreads across the finite sample that was simulated, or across one of its layers. Whether and where the real crystal orders would depend on its anisotropy and on quantum fluctuations, which are left out.", "The remaining notes are on the crystal's structure and ground state.", "The magnetic order is undecided, since the lowest states are too close to rank with confidence.", "The gap depends on the order: in r²SCAN+U and on the same k-points, another state, with opposed spins and no net moment, has a gap that is 0.07 eV wider."]}, "run_times": {"this_property": ["r²SCAN+U single point, 6 runs (spin-polarised): from 12 s (20 atoms, 32 k-points) to 22 s (20 atoms, 36 k-points) on 4 vCPUs (AMD EPYC), summing to 1.8 min.", "r²SCAN+U single point, 4 runs (40 atoms, 16 k-points, spin-polarised): 10 to 13 s each on 16 vCPUs (AMD EPYC), summing to 44 s.", "UppASD, classical Heisenberg Monte Carlo temperature scan with the model's ground state (1 spin and 6 couplings per cell, supercells of some thousands of spins): 25 s on 16 vCPUs (Intel Xeon).", "Together these used 26 vCPU-minutes."]}}